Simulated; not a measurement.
{"formula": "Mg4Te3S", "space_group": "Pmn2_1", "property": "self-trapping of a carrier as a small polaron", "of": {"carrier": "electron"}, "method": {"name": "r²SCAN+rVV10 supercell at one k-point, searched from several distortions in PBEsol, with the carrier's self-interaction avoided by taking its energy from an orbital of the distorted, neutral cell and its forces from a run with a twentieth of it", "program": "VASP 6.6.1, with our DFT code for the permittivities", "known_error": "In 34 cases in oxides and halides, of which only three were free holes, it agreed with measurement on whether a carrier traps itself."}, "notes": ["A starting distortion around a single atom was calculated for Mg, and for no other element.", "Only a few of the crystal's bonds and sites were distorted, so a trap elsewhere isn't ruled out.", "The values leave out spin–orbit coupling.", "The remaining notes are on the crystal's structure and ground state.", "The gap in r²SCAN+rVV10 is typically 20 to 30% too narrow, by our tests.", "With spin–orbit coupling a gap in r²SCAN+rVV10 is usually too narrow, so it needn't be nearer the real one than the gap without."], "caution": "The crystal's structure or ground state is in some doubt; see the notes after the results.", "values": {"trapping_energy_eV": 0.0}, "structure": {"cell": {"a": 8.837, "b": 7.648, "c": 7.172}, "sites": [["Mg", "2a", 0, 0.1335, 0], ["Mg", "2a", 0, 0.8259, 0.4546], ["Mg", "4b", 0.2308, 0.6783, 0.0009], ["Te", "2a", 0, 0.1581, 0.6114], ["Te", "4b", 0.2481, 0.3301, 0.1127], ["S", "2a", 0, 0.8285, 0.1112]], "relaxed_in": "r²SCAN+rVV10", "starting_structure": "a calculated one from the Alexandria database"}, "ground_state": {"method": "r²SCAN+rVV10", "program": "our DFT code", "energy_above_hull_meV_per_atom": 28, "magnetic_order": "none"}, "notes_on_the_results": {"notes": ["The supercell has 48 atoms, and its images lie 10.5 Å apart. In that cell, at one mean-value k-point, away from Γ, VASP relaxed four starting distortions with PBEsol, in which none bound the electron, and then the likeliest of them with r²SCAN+rVV10. In r²SCAN+rVV10, at that k-point, the undistorted cell's lowest empty orbital is 50% on Mg, 34% on Te and 16% on S, counting only what lies within spheres about the atoms, which would miss much of it if it is s-like.", "No self-trapped electron was found. From the likeliest starting structure it spread too far to count as localised in both functionals, even when the forces that it exerts on the atoms were artificially increased. So the trapping energy is given as 0. A large polaron, wider than the cell, isn't ruled out.", "The remaining notes are on the crystal's structure and ground state.", "Learned potentials relaxed some other structures of this formula and put them higher, and DFT didn't calculate them, so one may still be lower."]}, "run_times": {"this_property": ["Our DFT code, r²SCAN single point, 2 runs (16 atoms): 15 s (24 k-points) and 38 s (96 k-points) on 4 vCPUs (AMD EPYC).", "Our DFT code, r²SCAN single point with band energies (16 atoms, 24 k-points, bands at 57 k-points): 16 s on 16 vCPUs (AMD EPYC).", "Our DFT code, r²SCAN single point with band energies (16 atoms, 24 k-points, bands at 11 k-points): 25 s on 4 vCPUs (AMD EPYC).", "Our DFT code, r²SCAN DFPT Γ-point phonons, permittivity and Born charges with their ground state (16 atoms, 24 k-points, further k-points of its own for the field's response): 1.7 min on 16 vCPUs (AMD EPYC).", "pydefect, finite-size charge corrections: 2 s on 4 vCPUs (AMD EPYC)."]}}